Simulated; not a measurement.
{"formula": "Sr2ZrGeO6", "space_group": "Fm-3m", "property": "Seebeck coefficient against doping and temperature", "of": {"carriers": "holes"}, "method": {"name": "Boltzmann equation at a constant relaxation time, on r²SCAN's bands with spin–orbit coupling", "program": "The DFT code and BoltzTraP2 26.3.1", "known_error": "In our only tests with gaps over 1 eV in r²SCAN, on three oxides and TiCoSb, whose gaps reach 2.2 eV, it fell short of all 14 measured coefficients, typically by a third."}, "notes": ["BoltzTraP2 interpolated the bands from 59 k-points that symmetry leaves distinct, and misses further points near the edges by about 1 meV.", "Each mass is that of one parabolic band with as many holes and the same conductivity or Seebeck coefficient.", "While one sign of carrier conducts, the coefficient depends on how the relaxation time changes with energy, and not on its length. The second set of values has scattering in proportion to the density of states, which in doped crystals missed measurements by more, nearly always falling short, and sometimes had the wrong sign.", "Doping only moves the Fermi level in the static crystal's bands, which is crude at 10²¹ per cm³. Phonon drag and polarons are left out, and whether the crystal can be so doped or so heated isn't calculated.", "The remaining notes are on the crystal's structure and ground state.", "The gap in r²SCAN is typically 20 to 30% too narrow, by our tests."], "caution": "Some of these results are doubtful; see the notes after them.", "structure": {"cell": {"a": 7.925}, "sites": [["Sr", "8c", 0.25, 0.25, 0.25], ["Zr", "4a", 0, 0, 0], ["Ge", "4b", 0.5, 0.5, 0.5], ["O", "24e", 0.2611, 0, 0]], "relaxed_in": "r²SCAN", "starting_structure": "a calculated one from the Materials Project"}, "values": {"net_doping_per_cm3": [1e+18, 1e+19, 1e+20, 1e+21], "seebeck_coefficient_microvolt_per_K": {"300 K": [718, 520, 325, 148], "600 K": [804, 606, 408, 214], "900 K": [841, 643, 445, 247]}, "seebeck_coefficient_with_scattering_by_density_of_states_microvolt_per_K": {"300 K": [644, 446, 256, 111], "600 K": [764, 566, 370, 190], "900 K": [817, 619, 422, 230]}, "conductivity_over_relaxation_time_1e18_per_ohm_m_s": {"300 K": [0.015, 0.15, 1.5, 15], "600 K": [0.015, 0.15, 1.5, 14], "900 K": [0.014, 0.14, 1.4, 14]}, "fermi_level_below_the_valence_band_top_eV": {"300 K": [-0.14, -0.08, -0.02, 0.06], "600 K": [-0.35, -0.23, -0.11, 0.03], "900 K": [-0.57, -0.39, -0.21, -0.02]}, "conductivity_mass_in_electron_masses": {"300 K": [1.9, 1.9, 1.9, 1.9], "600 K": [1.9, 1.9, 1.9, 1.9], "900 K": [2.0, 2.0, 2.0, 2.0]}, "seebeck_mass_in_electron_masses": {"300 K": [5.7, 5.7, 5.8, 6.0], "600 K": [5.5, 5.5, 5.5, 5.4], "900 K": [4.9, 4.9, 4.9, 4.8]}, "highest_power_factor_over_relaxation_time_1e10_W_per_m_K2_s": {"300 K": 33, "600 K": 66, "900 K": 86}, "doping_at_that_power_factor_per_cm3": {"300 K": 1e+21, "600 K": 1e+21, "900 K": 1e+21}, "seebeck_coefficient_at_that_power_factor_microvolt_per_K": {"300 K": 148, "600 K": 214, "900 K": 247}, "gap_of_these_bands_eV": 4.81}, "ground_state": {"method": "r²SCAN", "program": "dft", "energy_above_hull_meV_per_atom": 5, "magnetic_order": "none"}, "notes_on_the_results": {"notes": ["The bands have a gap of 4.81 eV, against a gap of 4.84 eV without spin–orbit coupling.", "Within 0.3 eV of their top, the valence bands have maxima at Γ (one valley, shared by 2 bands) and at Γ (one valley, 0.02 eV lower).", "The highest power factor is sought among the dopings of 10¹⁷ to 10²¹ per cm³ that give the coefficient the carriers' own sign, and leave the Fermi level within 0.5 eV of the gap. At 300, 600 and 900 K it is still rising at one of those limits."]}, "run_times": {"this_property": ["r²SCAN+SOC single point with band energies (10 atoms, 4×4×4 k-mesh, bands at 20 k-points): 20 s on 4 vCPUs (Intel Xeon).", "r²SCAN+SOC single point with band energies (10 atoms, 4×4×4 k-mesh, bands at 63 k-points): 10 s on 16 vCPUs (AMD EPYC).", "BoltzTraP2, band interpolation and Boltzmann transport (10 atoms, 13 bands, 59 irreducible k-points): 6 s on 4 vCPUs (AMD EPYC).", "BoltzTraP2, band interpolation and search for valleys (10 atoms, 13 bands, 59 irreducible k-points): 3 s on 4 vCPUs (AMD EPYC).", "Together these used 4.6 vCPU-minutes."]}}